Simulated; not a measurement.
{"what": "The passage of one Sc atom through monolayer 1H-MoTe₂ with one Te vacancy in the upper face.", "series": ["Metals through monolayer 1H-MoTe₂ with one Te vacancy in the upper face (the metal changes)", "Sc through openings in monolayer 1H-MoTe₂ (the opening changes)", "Sc through sheets with one chalcogen vacancy in the upper face (the sheet changes)"], "method": "Plane-wave PAW DFT in our DFT code, with a smooth cutoff about 450 eV, Gaussian smearing of 0.01 eV, a dipole correction and a search for lower electronic states at each minimum and top. Structures, and every value that names no other method, are from r²SCAN+rVV10 on Γ alone, at its own lattice constant. The values of HSE06+rVV10, rev-vdW-DF2, RPBE are single points at those structures, and not their own minima or saddles. HSE06's rVV10 has our DFT code's own fitted damping. RPBE has no dispersion. Each value under energies includes the change that r²SCAN+rVV10 gave on a Γ-centred 3×3 k-mesh. The periodic cell is neutral, with one guest, and the sheet free-standing, with no substrate, metal film or field. Energies are static, with no zero-point or thermal terms, and with collinear spin and no spin–orbit coupling.", "search": "The learned potential PET-MAD-S 1.6 proposed the structures: it dropped the atom on up to ten spots of each face (or of one, where they're alike) and put it at 16 random places in the sheet, all within 2.6 Å of the defect's middle, and relaxed 14 ways through, of which 2 had their minima relaxed in DFT. The minima and tops given here were then relaxed in r²SCAN+rVV10, with every atom free and the cell fixed, the tops by a climbing elastic band. The atom was also dropped into the widest channel in r²SCAN+rVV10 itself. The path is the lowest over all those hops, which may be joined through copies by symmetry. Hops that looked far lower than the highest weren't climbed. No path was tried on which the atom stays behind in place of one of the sheet's, so a lower route may exist.", "lab_check": "The barriers are unchecked, as we found no measured one for a metal's passage through a known opening. Against related measurements, mostly on supported sheets or bulk crystals, r²SCAN+rVV10 missed two of our marks. Taking a top under the free atom's energy plus 0.3 eV as passable, it gave 4 of 5 reported outcomes (3 of them inferred with DFT's help), but not the only one that was blocked, Au at bilayer silica. For K on graphene it gave a binding 46% (0.46 eV) stronger, and a height just over 7% lower, than those on graphite, against marks of 25% and 7%. It met our marks on 6 bond lengths in graphene's holes (1.2% off on average; 4 are EXAFS fits of N-doped carbon powders) and on adatoms' sites and magnetism (5 of 6 right, but not Co's site).", "known_errors": "The search can miss a lower path or minimum. A second one, with other random starts and twice the effort, moved 5 of 58 random cases' barriers by over 0.1 eV: one down by 0.4 eV (53%), and four up by 8 to 14%. Another learned potential led DFT to a barrier over 0.1 eV lower in 2 of 27 (by 4 to 5%), and to such a deeper minimum in 1 of 28 (by 7% of its binding). Cells about twice as large moved 10 barriers by 0.05 eV on average (1.5% of their mean, but 45% of the smallest), and their binding energies by up to 7%, though the cases that depend most on the k-mesh weren't among them. In 4 cases VASP, on the same structures, differed by up to 0.02 eV in the barrier (at most 8%) and up to 0.13 eV in the binding energy (29% of that one).", "definitions": "A minimum counts if the guest has pulled none of the sheet's atoms from its place and lies within 3.4 Å of the defect's axis, or else only where no other was found. A landing is the lowest such one that an atom dropped from that side relaxed into, which can lie within the sheet, or at which the proposed paths stopped at over 2.3 Å from the middle on that side, if the way from there has the same top. A barrier is the path's top over that landing, so it leaves out the energy to get away again afterwards. The binding energy is the free atom's and the empty sheet's, less that of the deepest minimum that counts, which needn't lie on the path. A height is over the sheet's middle plane, as that lies about the atom. The solid metal is hcp Sc.", "empty_sheet": {"cell": "Mo21Te41", "unstrained_lattice_constant_A": 3.54, "faces_are_alike": false, "widest_straight_channel_radius_to_the_nuclei_A": 1.93, "cell_moment_muB": {"r²SCAN+rVV10": 0.0, "HSE06+rVV10": 0.0, "rev-vdW-DF2": 0.0, "RPBE": 0.0}, "highest_filled_and_lowest_empty_level_from_the_upper_vacuum_eV": {"r²SCAN+rVV10": [-5.1, -4.12], "HSE06+rVV10": [-5.35, -3.97]}, "about": "This is the lowest form that was found from starts near the plain cut. One whose atoms have hopped to other sites could be lower.", "largest_move_as_the_opening_relaxed_A": 0.22}, "free_atom_moment_muB": {"r²SCAN+rVV10": 1.0, "HSE06+rVV10": 1.0, "rev-vdW-DF2": 1.0, "RPBE": 1.0}, "energies": {"barrier_from_above_eV": {"r²SCAN+rVV10": 3.39, "HSE06+rVV10": 3.47, "rev-vdW-DF2": 3.33, "RPBE": 3.29}, "barrier_from_below_eV": {"r²SCAN+rVV10": 0.35, "HSE06+rVV10": 0.55, "rev-vdW-DF2": 0.12, "RPBE": 0.21}, "binding_energy_eV": {"r²SCAN+rVV10": 5.4, "HSE06+rVV10": 5.42, "rev-vdW-DF2": 5.17, "RPBE": 4.53}, "top_over_the_free_atom_eV": {"r²SCAN+rVV10": -2.01, "HSE06+rVV10": -1.95, "rev-vdW-DF2": -1.84, "RPBE": -1.23}, "deepest_minimum_over_the_solid_metal_eV": {"r²SCAN+rVV10": -1.2}, "top_over_the_solid_metal_eV": {"r²SCAN+rVV10": 2.18}, "deepest_minimum_over_an_adatom_on_the_perfect_sheet_eV": {"r²SCAN+rVV10": -3.55, "HSE06+rVV10": -3.85, "rev-vdW-DF2": -3.46, "RPBE": -3.34}, "top_over_an_adatom_on_the_perfect_sheet_eV": {"r²SCAN+rVV10": -0.16, "HSE06+rVV10": -0.37, "rev-vdW-DF2": -0.13, "RPBE": -0.05}}, "agreement": {"barrier_from_above": "The 4 functionals span 0.18 eV (5% of r²SCAN+rVV10's value), and agree on the sign.", "binding_energy": "The 4 functionals span 0.89 eV (16% of r²SCAN+rVV10's value), and agree on the sign.", "top_over_the_free_atom": "The 4 functionals span 0.78 eV (39% of r²SCAN+rVV10's value), and agree on the sign."}, "rates": {"about": "log₁₀ of the passages a second of an atom at the upper landing, by Arrhenius's law with an assumed, and not calculated, attempt frequency of 10¹³ per second. It leaves out getting away on the far side, and the atom's leaving by easier ways.", "at_100_C": {"r²SCAN+rVV10": -32.8, "HSE06+rVV10": -33.9, "rev-vdW-DF2": -32.0, "RPBE": -31.4, "spread_in_decades": 2.4}, "at_400_C": {"r²SCAN+rVV10": -12.4, "HSE06+rVV10": -13.0, "rev-vdW-DF2": -11.9, "RPBE": -11.6, "spread_in_decades": 1.3}}, "landing_from_above": {"height_A": 1.99, "nearest_neighbours_A": {"Mo": [2.74, 2.75, 2.9], "Te": [3.21, 3.22]}, "guest_hirshfeld_moment_muB": 0.21, "guest_bader_charge_e": 1.36, "largest_move_of_a_sheet_atom_A": 0.15, "cell_moment_muB": {"r²SCAN+rVV10": 1.0, "HSE06+rVV10": 1.0, "rev-vdW-DF2": 1.0, "RPBE": 1.0}, "highest_filled_and_lowest_empty_level_from_the_upper_vacuum_eV": {"r²SCAN+rVV10": [-4.58, -4.07], "HSE06+rVV10": [-4.88, -3.93]}}, "landing_from_below": {"height_A": -3.52, "nearest_neighbours_A": {"Te": [2.76, 2.79, 2.8]}, "guest_hirshfeld_moment_muB": 1.02, "guest_bader_charge_e": 1.22, "largest_move_of_a_sheet_atom_A": 0.24, "cell_moment_muB": {"r²SCAN+rVV10": 1.0, "HSE06+rVV10": 1.0, "rev-vdW-DF2": 3.0, "RPBE": 1.0}, "highest_filled_and_lowest_empty_level_from_the_upper_vacuum_eV": {"r²SCAN+rVV10": [-4.5, -4.1], "HSE06+rVV10": [-5.05, -4.07]}}, "top_of_the_path": {"height_A": -2.36, "nearest_neighbours_A": {"Te": [2.6, 2.64, 2.71], "Mo": [2.73]}, "guest_hirshfeld_moment_muB": 0.06, "guest_bader_charge_e": 1.47, "sheet_bonds_opened": ["Mo–Te from 2.71 to 4.32 Å"], "largest_move_of_a_sheet_atom_A": 1.14, "cell_moment_muB": {"r²SCAN+rVV10": 1.0, "HSE06+rVV10": 1.0, "rev-vdW-DF2": 1.0, "RPBE": 1.0}, "highest_filled_and_lowest_empty_level_from_the_upper_vacuum_eV": {"r²SCAN+rVV10": [-4.77, -4.36], "HSE06+rVV10": [-5.09, -4.25]}, "energy_of_bending_the_sheet_alone_eV": 3.4}, "path": {"about": "From above to below, in r²SCAN+rVV10, without the finer mesh. Energies count from the landing from above, and the images' include the smearing's entropy.", "steps": [{"minimum_eV": 0.0, "height_A": 1.99, "nearest_neighbours_A": {"Mo": [2.74, 2.75, 2.9], "Te": [3.21, 3.22]}}, {"hop": "not climbed, as it looked far lower than the highest"}, {"minimum_eV": 1.41, "height_A": 1.46, "nearest_neighbours_A": {"Mo": [2.68, 3.04, 3.23], "Te": [2.72, 2.92, 3.02, 3.06]}}, {"hop": "not climbed, as it looked far lower than the highest"}, {"minimum_eV": 1.44, "height_A": 0.07, "nearest_neighbours_A": {"Mo": [2.62, 2.85, 3.16], "Te": [2.7, 2.73, 3.03, 3.27]}}, {"hop": "climbed", "top_eV": 3.38, "images_height_A": [0.07, -0.2, -0.58, -1.05, -1.07, -1.48, -2.36, -3.07, -3.52], "images_eV": [1.44, 1.46, 1.9, 2.2, 2.23, 2.77, 3.38, 3.24, 3.03], "images_cell_moment_muB": [1.0, 1.0, 1.0, 1.0, 1.0, 1.0, 1.0, 1.0, 1.0]}, {"minimum_eV": 3.03, "height_A": -3.52, "nearest_neighbours_A": {"Te": [2.76, 2.79, 2.8]}}], "crosses_this_far_from_the_axis_A": 2.0, "higher_paths_tops_eV": [3.81]}, "structures": {"about": "Cartesian positions in Å, from r²SCAN+rVV10, of the guest and of 24 of the sheet's atoms about its way.", "cell": [[15.928, 3.065, 0.0], [-10.619, 12.261, 0.0], [0.0, 0.0, 18.0]], "empty": ["Mo -1.62 0.94 -0.09", "Te 0.00 0.00 -2.02", "Mo -3.53 4.06 0.01", "Te -1.71 2.95 1.76", "Te -1.78 3.03 -1.82", "Mo 3.49 -2.02 -0.03", "Mo 1.62 0.93 -0.09", "Te 3.41 0.00 1.76", "Te 3.51 0.03 -1.82", "Mo 0.00 4.03 -0.03", "Te 1.71 2.94 1.76", "Te 1.78 3.02 -1.81", "Te 0.00 6.08 1.79", "Mo -3.49 -2.02 -0.03", "Te -1.70 -2.95 1.76", "Te -1.73 -3.06 -1.82", "Mo -5.28 1.03 0.02", "Te -3.40 0.01 1.76", "Te -3.51 0.03 -1.81", "Te -5.29 3.06 1.82", "Te -5.32 3.07 -1.76", "Mo -0.01 -1.87 -0.09", "Te 1.69 -2.94 1.76", "Te 1.72 -3.06 -1.81"], "landing_from_above": ["Sc -0.02 0.22 1.84", "Mo -1.75 0.95 -0.15", "Te 0.00 0.00 -1.98", "Mo -3.52 4.05 0.02", "Te -1.71 2.95 1.76", "Te -1.76 3.09 -1.84", "Mo 3.55 -2.02 -0.03", "Mo 1.74 0.95 -0.14", "Te 3.43 -0.02 1.77", "Te 3.58 -0.02 -1.87", "Mo 0.01 4.07 -0.02", "Te 1.71 2.94 1.77", "Te 1.77 3.08 -1.84", "Te 0.00 6.10 1.81", "Mo -3.55 -2.02 -0.03", "Te -1.73 -2.93 1.76", "Te -1.78 -3.06 -1.83", "Mo -5.28 1.02 0.01", "Te -3.43 -0.01 1.77", "Te -3.59 -0.02 -1.87", "Te -5.29 3.05 1.82", "Te -5.32 3.07 -1.76", "Mo 0.01 -1.92 -0.10", "Te 1.73 -2.94 1.77", "Te 1.78 -3.07 -1.83"], "landing_from_below": ["Sc -1.78 1.03 -3.63", "Mo -1.74 0.91 -0.16", "Te 0.11 -0.05 -1.87", "Mo -3.56 4.07 0.01", "Te -1.68 2.92 1.68", "Te -1.76 3.13 -1.83", "Mo 3.51 -2.02 -0.01", "Mo 1.77 1.11 -0.13", "Te 3.43 0.04 1.75", "Te 3.59 0.01 -1.83", "Mo 0.08 4.09 -0.03", "Te 1.73 3.00 1.80", "Te 1.82 3.13 -1.88", "Te 0.01 6.10 1.80", "Mo -3.51 -2.07 -0.04", "Te -1.74 -2.98 1.79", "Te -1.79 -3.12 -1.88", "Mo -5.31 1.03 0.01", "Te -3.43 -0.02 1.74", "Te -3.64 -0.03 -1.84", "Te -5.29 3.05 1.82", "Te -5.33 3.08 -1.78", "Mo -0.08 -2.05 -0.13", "Te 1.68 -2.96 1.75", "Te 1.78 -3.10 -1.82"], "top_of_the_path": ["Sc -1.49 1.43 -2.61", "Mo -1.32 0.39 -0.10", "Te 0.37 -0.40 -2.26", "Mo -3.57 4.19 -0.14", "Te -1.69 2.81 1.34", "Te -1.88 3.99 -2.42", "Mo 3.50 -2.02 0.05", "Mo 1.61 0.97 -0.27", "Te 3.31 0.09 1.71", "Te 3.61 -0.01 -1.81", "Mo -0.01 4.17 -0.28", "Te 1.58 2.97 1.58", "Te 1.79 3.08 -1.99", "Te -0.03 6.03 1.72", "Mo -3.50 -2.15 0.02", "Te -1.70 -2.99 1.87", "Te -1.74 -3.18 -1.78", "Mo -5.33 1.04 -0.01", "Te -3.38 -0.01 1.70", "Te -3.56 -0.10 -1.75", "Te -5.18 3.07 1.77", "Te -5.37 3.08 -1.81", "Mo -0.07 -1.97 -0.06", "Te 1.67 -2.99 1.82", "Te 1.78 -3.23 -1.68"]}, "run_times": ["relaxation with r²SCAN+rVV10 in our DFT code (3 atoms): 9 s on 8 vCPUs (AMD EPYC).", "starting structures, relaxed by the learned potential PET-MAD-S 1.6 (62 atoms): 33 s on 4 vCPUs (AMD EPYC).", "r²SCAN+rVV10 relaxations in our DFT code, with searches for lower electronic states, 24 runs (62 to 63 atoms): 121 to 2,433 s each on 16 vCPUs (AMD EPYC, AMD EPYC 9755, Intel Xeon).", "a search for resting places and paths, by the learned potential PET-MAD-S 1.6 (63 atoms): 956 s on 8 vCPUs (Intel Xeon).", "r²SCAN+rVV10 climbing elastic band in our DFT code, with a search for lower electronic states at its top, 3 runs (63 atoms): 2,042 to 7,730 s each on 16 vCPUs (AMD EPYC, Intel Xeon).", "single points in our DFT code, with searches for lower electronic states, by r²SCAN+rVV10, rev-vdW-DF2, RPBE, 5 runs (1 to 63 atoms): 42 to 4,178 s each on 16 vCPUs (AMD EPYC, AMD EPYC 9755, Intel Xeon).", "HSE06+rVV10 single point in our DFT code, started from r²SCAN+rVV10's, with searches for lower electronic states, 3 runs (63 atoms): 40 to 174 s each on one H100.", "single points in our DFT code, with searches for lower electronic states, by r²SCAN+rVV10 (62 atoms): 642 s on 16 vCPUs (AMD EPYC 9755).", "HSE06+rVV10 single point in our DFT code, started from r²SCAN+rVV10's, with searches for lower electronic states, 2 runs (1 to 62 atoms): 17 to 49 s each on one H200.", "r²SCAN+rVV10 relaxation of the solid metal in our DFT code (2 atoms): 19 s on 8 vCPUs (AMD EPYC)."]}